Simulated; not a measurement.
{"formula": "CuMg2GaSe4", "space_group": "I-42m", "property": "Seebeck coefficient against doping and temperature", "of": {"carriers": "holes"}, "method": {"name": "Boltzmann equation at a constant relaxation time, on r²SCAN's bands with spin–orbit coupling", "program": "The DFT code and BoltzTraP2 26.3.1", "known_error": "In our only tests with gaps over 1 eV in r²SCAN, on three oxides and TiCoSb, whose gaps reach 2.2 eV, it fell short of all 14 measured coefficients, typically by a third."}, "notes": ["BoltzTraP2 interpolated the bands from 87 k-points that symmetry leaves distinct, and misses further points near the edges by about 3 meV.", "Each mass is that of one parabolic band with as many holes and the same conductivity or Seebeck coefficient.", "The values without an axis are for grains of all orientations side by side.", "While one sign of carrier conducts, the coefficient depends on how the relaxation time changes with energy, and not on its length. The second set of values has scattering in proportion to the density of states, which in doped crystals missed measurements by more, nearly always falling short, and sometimes had the wrong sign.", "Doping only moves the Fermi level in the static crystal's bands, which is crude at 10²¹ per cm³. Phonon drag and polarons are left out, and whether the crystal can be so doped or so heated isn't calculated.", "The remaining notes are on the crystal's structure and ground state.", "r²SCAN puts Cu's and Ag's filled d levels too high, so such a compound's gap is typically 0.6 to 1.1 eV too narrow, and can close."], "caution": "Some of these results are doubtful; see the notes after them.", "structure": {"cell": {"a": 5.779, "c": 11.509}, "sites": [["Cu", "2a", 0, 0, 0], ["Mg", "4d", 0, 0.5, 0.25], ["Ga", "2b", 0, 0, 0.5], ["Se", "8i", 0.2481, 0.2481, 0.3837]], "relaxed_in": "r²SCAN", "starting_structure": "a calculated one, made by putting other elements into a structure from the Materials Project or the Crystallography Open Database and relaxing it with the learned potential PET-OMat"}, "values": {"net_doping_per_cm3": [1e+18, 1e+19, 1e+20, 1e+21], "seebeck_coefficient_microvolt_per_K": {"300 K": [607, 412, 240, 121], "600 K": [765, 567, 373, 197], "900 K": [820, 627, 430, 238]}, "seebeck_coefficient_with_scattering_by_density_of_states_microvolt_per_K": {"300 K": [464, 270, 104, 19], "600 K": [625, 427, 236, 83], "900 K": [361, 514, 323, 148]}, "seebeck_coefficient_by_axis_microvolt_per_K": {"a": {"300 K": [626, 430, 252, 128], "600 K": [780, 582, 387, 209], "900 K": [834, 640, 443, 251]}, "c": {"300 K": [574, 381, 216, 104], "600 K": [729, 531, 337, 161], "900 K": [777, 586, 388, 195]}}, "conductivity_over_relaxation_time_1e18_per_ohm_m_s": {"300 K": [0.016, 0.16, 1.5, 11], "600 K": [0.01, 0.1, 0.98, 8.5], "900 K": [0.0073, 0.073, 0.73, 6.7]}, "conductivity_over_relaxation_time_by_axis_1e18_per_ohm_m_s": {"a": {"300 K": [0.015, 0.15, 1.5, 12], "600 K": [0.011, 0.11, 1.1, 9.5], "900 K": [0.0084, 0.083, 0.83, 7.8]}, "c": {"300 K": [0.019, 0.18, 1.5, 10], "600 K": [0.0087, 0.087, 0.84, 6.6], "900 K": [0.0053, 0.053, 0.52, 4.5]}}, "undoped_seebeck_coefficient_microvolt_per_K": {"900 K": -692}, "undoped_seebeck_coefficient_with_scattering_by_density_of_states_microvolt_per_K": {"900 K": -729}, "undoped_seebeck_coefficient_by_axis_microvolt_per_K": {"a": {"900 K": -682}, "c": {"900 K": -715}}, "undoped_conductivity_over_relaxation_time_1e18_per_ohm_m_s": {"900 K": 0.0017}, "undoped_conductivity_over_relaxation_time_by_axis_1e18_per_ohm_m_s": {"a": {"900 K": 0.0018}, "c": {"900 K": 0.0016}}, "undoped_carriers_of_each_sign_per_cm3": {"900 K": 1.3e+16}, "fermi_level_below_the_valence_band_top_eV": {"300 K": [-0.1, -0.04, 0.02, 0.11], "600 K": [-0.31, -0.19, -0.07, 0.07], "900 K": [-0.54, -0.36, -0.18, 0.01]}, "conductivity_mass_in_electron_masses": {"300 K": [1.7, 1.7, 1.9, 2.5], "600 K": [2.8, 2.8, 2.9, 3.3], "900 K": [3.8, 3.9, 3.9, 4.2]}, "seebeck_mass_in_electron_masses": {"300 K": [2.4, 2.5, 2.9, 4.6], "600 K": [4.1, 4.1, 4.2, 4.7], "900 K": [4.4, 4.4, 4.4, 4.4]}, "highest_power_factor_over_relaxation_time_1e10_W_per_m_K2_s": {"300 K": 16, "600 K": 33, "900 K": 38}, "doping_at_that_power_factor_per_cm3": {"300 K": 1e+21, "600 K": 1e+21, "900 K": 1e+21}, "seebeck_coefficient_at_that_power_factor_microvolt_per_K": {"300 K": 121, "600 K": 197, "900 K": 238}, "gap_of_these_bands_eV": 1.41}, "ground_state": {"method": "r²SCAN", "program": "dft", "energy_above_hull_meV_per_atom": 30, "magnetic_order": "none"}, "notes_on_the_results": {"notes": ["The bands have a gap of 1.41 eV, against a gap of 1.43 eV without spin–orbit coupling.", "Within 0.3 eV of their top, the valence bands have maxima at Γ (one valley), at Γ (one valley, 0.08 eV lower) and at Γ (one valley, 0.15 eV lower).", "At 900 K and light doping, the undoped crystal's own electrons and holes shrink the second set's values, which then hang on the gap.", "The undoped values hang on the gap, and the coefficient above all on the assumption that electrons and holes have the same relaxation time. At 900 K they hold only for a perfect crystal, since a real one's defects can outnumber so few carriers. At 900 K the coefficient can be tens of μV/K off, since the sums count no state over 18 kT from the Fermi level. At 300 and 600 K the gap is too wide for the sums to give them.", "The highest power factor is sought among the dopings of 10¹⁷ to 10²¹ per cm³ that give the coefficient the carriers' own sign, and leave the Fermi level within 0.5 eV of the gap. At 300, 600 and 900 K it is still rising at one of those limits."]}, "run_times": {"this_property": ["r²SCAN+SOC single point with band energies, 4 runs (8 atoms, 75 k-points): from 22 s (bands at 3 k-points) to 78 s (bands at 27 k-points) on 4 vCPUs (Intel Xeon), summing to 3.5 min.", "BoltzTraP2, band interpolation and Boltzmann transport (8 atoms, 14 bands, 87 irreducible k-points): 16 s on 4 vCPUs (AMD EPYC).", "BoltzTraP2, band interpolation and search for valleys (8 atoms, 14 bands, 87 irreducible k-points): 8 s on 4 vCPUs (Intel Xeon).", "Together these used 16 vCPU-minutes."]}}